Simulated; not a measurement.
{"formula": "Mg3Fe2Si3O12", "space_group": "Ia-3d", "property": "magnetic ground state among collinear orders", "method": {"name": "r²SCAN+U (U = 2.5 eV on Fe)", "program": "dft", "known_error": "On oxides and halides with a U in our tests, it told rightly whether a magnet has a net moment or is an antiferromagnet in 158 of 184, missed measured ordered moments by 0.3 μB on average, and gave an order to 10 of 11 that really have none. Its competing phases and elements may have used any of our builds. Put on one zero, their energies agreed within 0.13 meV per atom in nine of ten, but about one magnetic run in fifty ended in another state."}, "notes": ["The moments are spins alone, and a site's is that within a sphere whose radius is about 0.4 of its atom's shortest bond.", "In our tests on oxides, the gap in r²SCAN with a U missed measured ones by 0.5 eV on average, and was about as often too wide as too narrow."], "caution": "Some of these results are doubtful; see the notes after them.", "structure": {"cell": {"a": 11.67}, "sites": [["Mg", "24c", 0.125, 0, 0.25], ["Fe", "16a", 0, 0, 0], ["Si", "24d", 0.375, 0, 0.25], ["O", "96h", 0.0343, 0.0551, 0.6581]], "relaxed_in": "r²SCAN+U (U = 2.5 eV on Fe)", "starting_structure": "a calculated one from the Materials Project"}, "values": {"magnetic_order": "antiferromagnetic", "kind_of_order_is_decided_in_this_method": true, "net_moment_μB_per_formula_unit": 0.0, "site_moments_μB": {"Fe": [4.05, -4.05], "O": [0.08, -0.08]}, "list_of_orders": [{"order": "the ground state's order (spins opposed in half of the Fe–Fe pairs at 5.05 Å and 2/3 at 5.84 Å)", "energy_meV_per_magnetic_atom": -7.9}, {"order": "spins opposed in 5/8 of the Fe–Fe pairs at 5.05 Å and half at 5.84 Å", "energy_meV_per_magnetic_atom": -7.5}, {"order": "spins opposed in half of the Fe–Fe pairs at 5.05 Å and all at 5.84 Å", "energy_meV_per_magnetic_atom": -6.4}, {"order": "spins opposed in half of the Fe–Fe pairs at 5.05 Å and 7/12 at 5.84 Å", "energy_meV_per_magnetic_atom": -6.3}, {"order": "spins opposed in all of the Fe–Fe pairs at 5.05 Å and none at 5.84 Å", "energy_meV_per_magnetic_atom": -6.1}, {"order": "parallel spins", "energy_meV_per_magnetic_atom": 0}]}, "ground_state": {"method": "r²SCAN+U", "program": "dft", "energy_above_hull_meV_per_atom": 70}, "notes_on_the_results": {"notes": ["By their coarse meshes of k-points, the list's energies can be several meV off.", "Spins are opposed in half of the Fe–Fe pairs at 5.05 Å and in 2/3 at 5.84 Å.", "This is the lowest state found from 16 collinear starts. The list's distances and energies, per Fe, are from rougher runs with fewer k-points, on the structure relaxed from parallel spins. With the full k-points, and relaxed only where that promised a gain, this state lies 7.9 meV per Fe below parallel spins. Relaxing this order promised next to no gain, so its structure is the one to which the parallel start relaxed. The list leaves out further states, from −5.4 up."]}}